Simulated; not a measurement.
{"material": "amorphous Nb₀.₇Ta₀.₃O₂.₅ on monolayer WS₂", "family": "amorphous insulators on monolayer channels", "design": {"channel": "WS2", "host": "Nb", "guest": "Ta", "share": 0.3, "nitrogen": 0}, "what": "one periodic stack of amorphous Nb₀.₇Ta₀.₃O₂.₅ and monolayer WS₂, with two interfaces", "formula": "Nb21Ta9W12H8O79S24", "method": "A stack is periodic, with one perfect trigonal prismatic sheet of 12 formula units between the two faces of a film of the insulator. The film was melted and quenched alone by the learned potential PET-MAD, with every mass set to 25 u, and four hydrogens on each face, which extra anions balance (two H₂O in an oxide). Restraints kept it within 21 Å, the anions apart, and each hydrogen on an anion near its face. That potential, with D3's dispersion, laid the sheet on the film and set the stack's height. Then r²SCAN+rVV10 relaxed its atoms for up to about eight steps at Γ, and r²SCAN at one other k-point lined up the sheet and the film's middle by the potentials at their atoms. The insulator's edges are medians over 6 cells of the glass alone, which PET-MAD quenched and r²SCAN relaxed. They are from PBE0 with 1/ε∞ of exact exchange, in one snapshot of PET-MAD's zero-point and 300 K vibrations. The sheet is cut from the 2H crystal, as r²SCAN+rVV10 relaxes that. Its edges are the free sheet's in HSE06, each moved as spin–orbit coupling moves r²SCAN's. The code is our DFT code, but for the crystal, the spin–orbit shifts and the glass's ε∞, which are VASP's.", "check_against_measurements": {"summary": "This method failed its check, against 20 barriers for holes by photoemission on MoS₂ and WS₂ of one or more layers. A change of insulator was 1.31 eV off (root mean square), where 0.5 was allowed and predicting no change gives 1.28. The values were 1.0 eV off, and the worst, one each of TiO₂ and ZnO, 2.5 eV. Three changes of channel on silica were 0.95 eV off, against 0.57. Six conduction edges by internal photoemission were from 0.4 eV too low to 1.4 eV too high. These figures are from before hydrogen was tethered to the anions in the melt. The channel's gap, which the barrier for electrons subtracts, is unchecked, as are the density, the permittivity and the bonds.", "properties": {}}, "caveats": ["The barriers rest on the dipoles of the film's faces, which the potential and the assumed amount of hydrogen set, and the standard errors leave that out. The potential feels no long-range field, and nothing keeps a film unpolarised. So a stack's barriers are for the film's middle, between faces whose own can differ by 2 eV. An insulator that is grown on a sheet may meet it quite differently, and its screening of the sheet's gap isn't included.", "A stack has a gap if r²SCAN gives it over 0.3 eV at its one k-point. The others are averaged in, and the mean is unsound if they are the majority.", "By our own rule, a cell is partly crystallised if its cations' strongest Bragg peak is over half a perfect crystal's. Glassy ones have 0.15 to 0.4 of it, and some lie between.", "The hybrid's gaps of these glasses can miss those of real films by about 2 eV either way. Silica's is 9.9 eV against a measured 8.9 (Afanas'ev and Stesmans, 2000).", "The quick quench leaves defects in some films, such as molecules of water, or silicon with under four anions."], "this_stack": {"electron_barrier_ev": -0.212, "hole_barrier_ev": 3.376, "r2scan_gap_at_one_k_point_ev": 1.348}, "mean_of_all_stacks": {"electron_barrier_ev": 0.046, "hole_barrier_ev": 3.114, "percent_with_a_gap": 100.0}, "partly_crystallised": false, "strongest_bragg_peak_of_the_cations": 0.227, "closest_pair_across_without_hydrogen": {"atoms": "S–O", "angstrom": 2.86}, "hydrogens_on_no_anion": 0, "oxygens_with_two_or_more_hydrogens": 2, "quench_ps": 13.8, "structure_from_learned_potential": {"lattice_angstrom": [[10.97, 0.0, 0.0], [-5.485, 9.5, 0.0], [0.0, 0.0, 25.533]], "sites_fractional": [["W", 0.1644, 0.6704, 0.0588], ["S", 0.8311, 0.3379, 0.9959], ["S", 0.8297, 0.3392, 0.1176], ["W", 0.3307, 0.0044, 0.0589], ["S", 0.9999, 0.673, 0.997], ["S", 0.9966, 0.67, 0.1191], ["W", 0.164, 0.1709, 0.0585], ["S", 0.8315, 0.8382, 0.9972], ["S", 0.8313, 0.8383, 0.1196], ["W", 0.331, 0.5042, 0.0586], ["S", 0.9975, 0.1704, 0.9968], ["S", 0.9975, 0.1718, 0.1191], ["W", 0.499, 0.8378, 0.0596], ["S", 0.1651, 0.505, 0.9973], ["S", 0.1631, 0.5031, 0.1194], ["W", 0.497, 0.3377, 0.058], ["S", 0.1643, 0.0045, 0.9978], ["S", 0.1639, 0.0043, 0.1199], ["W", 0.6643, 0.6712, 0.0583], ["S", 0.3301, 0.3377, 0.9971], ["S", 0.3309, 0.3378, 0.1196], ["W", 0.8315, 0.0047, 0.0583], ["S", 0.4975, 0.6719, 0.9977], ["S", 0.498, 0.6704, 0.12], ["W", 0.6638, 0.1713, 0.0576], ["S", 0.3329, 0.837, 0.9992], ["S", 0.3308, 0.8375, 0.1203], ["W", 0.8306, 0.5051, 0.057], ["S", 0.4959, 0.1695, 0.9969], ["S", 0.4983, 0.172, 0.1191], ["W", 0.9978, 0.838, 0.0584], ["S", 0.6636, 0.5049, 0.9965], ["S", 0.6648, 0.5043, 0.1189], ["W", 0.9974, 0.3375, 0.0577], ["S", 0.6638, 0.0033, 0.9974], ["S", 0.6662, 0.0073, 0.1197], ["O", 0.6013, 0.4507, 0.3508], ["Nb", 0.5473, 0.5001, 0.419], ["O", 0.7392, 0.0387, 0.705], ["O", 0.3297, 0.8477, 0.4298], ["O", 0.8887, 0.5649, 0.3385], ["Ta", 0.4437, 0.37, 0.5436], ["Ta", 0.1438, 0.2679, 0.6376], ["O", 0.1212, 0.8165, 0.3697], ["O", 0.0324, 0.1005, 0.4531], ["O", 0.2273, 0.6929, 0.6074], ["Nb", 0.7216, 0.3794, 0.3491], ["O", 0.4509, 0.4766, 0.4856], ["O", 0.7146, 0.6184, 0.4546], ["O", 0.8162, 0.1005, 0.3682], ["O", 0.7999, 0.5757, 0.7711], ["O", 0.4207, 0.9718, 0.3048], ["O", 0.5082, 0.2431, 0.5318], ["O", 0.5154, 0.5602, 0.7859], ["O", 0.264, 0.2178, 0.5018], ["Ta", 0.0889, 0.0518, 0.5277], ["O", 0.9556, 0.3209, 0.2061], ["O", 0.7779, 0.3249, 0.6408], ["Nb", 0.2721, 0.6431, 0.5314], ["O", 0.0244, 0.1777, 0.2823], ["O", 0.0293, 0.1064, 0.7795], ["O", 0.0821, 0.5053, 0.5224], ["O", 0.9993, 0.9031, 0.869], ["O", 0.6155, 0.1722, 0.3604], ["Nb", 0.1474, 0.872, 0.8455], ["O", 0.4357, 0.2918, 0.4222], ["Nb", 0.2342, 0.9247, 0.3086], ["O", 0.7802, 0.4, 0.4212], ["O", 0.0564, 0.1682, 0.5732], ["O", 0.9518, 0.3118, 0.4506], ["Nb", 0.9242, 0.467, 0.4744], ["O", 0.1226, 0.8206, 0.6661], ["O", 0.2585, 0.0975, 0.8261], ["Nb", 0.8797, 0.1268, 0.4356], ["O", 0.7317, 0.082, 0.2711], ["O", 0.7976, 0.3865, 0.5307], ["O", 0.806, 0.0169, 0.8626], ["O", 0.4813, 0.603, 0.3882], ["Nb", 0.6374, 0.9079, 0.547], ["O", 0.9249, 0.6842, 0.5811], ["O", 0.6525, 0.0959, 0.5701], ["O", 0.2543, 0.0826, 0.3582], ["O", 0.9758, 0.2601, 0.6621], ["O", 0.9081, 0.3687, 0.7516], ["Ta", 0.4931, 0.2447, 0.7038], ["Nb", 0.6663, 0.6261, 0.7377], ["Ta", 0.9297, 0.5292, 0.7932], ["O", 0.3495, 0.5906, 0.2408], ["Ta", 0.1898, 0.102, 0.752], ["O", 0.6374, 0.5103, 0.5618], ["Nb", 0.1146, 0.7877, 0.5963], ["O", 0.1671, 0.977, 0.5743], ["O", 0.1995, 0.7836, 0.5209], ["O", 0.5556, 0.8246, 0.2787], ["O", 0.0872, 0.6419, 0.7476], ["O", 0.8507, 0.4039, 0.8509], ["O", 0.7899, 0.7783, 0.6884], ["O", 0.0772, 0.5948, 0.4168], ["O", 0.296, 0.8648, 0.8013], ["O", 0.9489, 0.6598, 0.4801], ["O", 0.0956, 0.8991, 0.7691], ["O", 0.1877, 0.0305, 0.2642], ["O", 0.2711, 0.9234, 0.9035], ["O", 0.5382, 0.8337, 0.6189], ["O", 0.286, 0.6701, 0.3454], ["O", 0.5973, 0.4512, 0.7028], ["O", 0.753, 0.7967, 0.7877], ["O", 0.5695, 0.8824, 0.3837], ["O", 0.7444, 0.0182, 0.4848], ["O", 0.166, 0.9769, 0.459], ["O", 0.3647, 0.5805, 0.5773], ["O", 0.3151, 0.6088, 0.4635], ["Nb", 0.8899, 0.954, 0.8235], ["Nb", 0.3682, 0.6488, 0.65], ["O", 0.3248, 0.3265, 0.6019], ["Nb", 0.2446, 0.1731, 0.4222], ["O", 0.6304, 0.2123, 0.73], ["O", 0.533, 0.6768, 0.689], ["O", 0.1414, 0.7406, 0.2789], ["Nb", 0.3954, 0.7244, 0.4026], ["O", 0.5069, 0.226, 0.632], ["O", 0.1386, 0.1327, 0.6807], ["O", 0.3494, 0.7731, 0.6995], ["Nb", 0.1937, 0.1944, 0.3031], ["Ta", 0.6554, 0.2597, 0.5791], ["O", 0.7969, 0.9554, 0.6046], ["O", 0.9222, 0.8789, 0.5189], ["O", 0.0389, 0.6746, 0.8454], ["Nb", 0.7877, 0.6772, 0.5252], ["Ta", 0.1441, 0.7963, 0.4477], ["Nb", 0.7022, 0.8784, 0.6644], ["Nb", 0.2327, 0.8276, 0.7321], ["Nb", 0.6129, 0.0179, 0.3292], ["O", 0.1897, 0.2679, 0.376], ["Ta", 0.8145, 0.2416, 0.6982], ["Nb", 0.0741, 0.6087, 0.3377], ["O", 0.36, 0.2756, 0.7468], ["O", 0.3278, 0.3405, 0.2728], ["O", 0.774, 0.3368, 0.2847], ["Nb", 0.9088, 0.2683, 0.2697], ["O", 0.461, 0.831, 0.5222], ["O", 0.3287, 0.0463, 0.7161], ["O", 0.6641, 0.7521, 0.5337], ["O", 0.2448, 0.4601, 0.6677], ["O", 0.0421, 0.4366, 0.3117], ["H", 0.6027, 0.8609, 0.2458], ["H", 0.3501, 0.5053, 0.252], ["H", 0.4683, 0.7332, 0.2703], ["H", 0.2565, 0.5728, 0.2492], ["H", 0.5138, 0.6285, 0.8092], ["H", 0.3634, 0.9344, 0.8993], ["H", 0.3366, 0.1748, 0.8434], ["H", 0.867, 0.4101, 0.888]]}, "structure_after_r2scan": {"lattice_angstrom": [[10.97, 0.0, 0.0], [-5.485, 9.5, 0.0], [0.0, 0.0, 25.533]], "sites_fractional": [["W", 0.1547, 0.6693, 0.0579], ["S", 0.8216, 0.3361, 0.9954], ["S", 0.8203, 0.3368, 0.1179], ["W", 0.3211, 0.0029, 0.058], ["S", 0.9895, 0.671, 0.9959], ["S", 0.9873, 0.6689, 0.119], ["W", 0.1547, 0.1699, 0.0579], ["S", 0.822, 0.8365, 0.996], ["S", 0.8213, 0.8364, 0.1191], ["W", 0.3219, 0.5034, 0.0577], ["S", 0.9885, 0.1696, 0.996], ["S", 0.9879, 0.1696, 0.1188], ["W", 0.4892, 0.8362, 0.0583], ["S", 0.1552, 0.5033, 0.9962], ["S", 0.1548, 0.5025, 0.119], ["W", 0.4882, 0.3364, 0.0574], ["S", 0.1544, 0.0038, 0.997], ["S", 0.1545, 0.003, 0.1196], ["W", 0.6551, 0.6697, 0.0574], ["S", 0.3212, 0.3363, 0.9962], ["S", 0.3221, 0.3368, 0.1192], ["W", 0.8218, 0.0031, 0.0574], ["S", 0.4884, 0.6702, 0.9962], ["S", 0.4892, 0.6693, 0.1193], ["W", 0.6544, 0.1695, 0.0571], ["S", 0.3229, 0.8356, 0.9976], ["S", 0.3215, 0.836, 0.1197], ["W", 0.8214, 0.5034, 0.0568], ["S", 0.4869, 0.1687, 0.996], ["S", 0.4887, 0.1701, 0.119], ["W", 0.9882, 0.8366, 0.0578], ["S", 0.6543, 0.5031, 0.9957], ["S", 0.6553, 0.5029, 0.1187], ["W", 0.988, 0.3362, 0.0574], ["S", 0.6544, 0.002, 0.9961], ["S", 0.6561, 0.0044, 0.1192], ["O", 0.6137, 0.456, 0.354], ["Nb", 0.5537, 0.4996, 0.4208], ["O", 0.7484, 0.0469, 0.7082], ["O", 0.3355, 0.8474, 0.4326], ["O", 0.8997, 0.5633, 0.3428], ["Ta", 0.4441, 0.3579, 0.5447], ["Ta", 0.1365, 0.2691, 0.6348], ["O", 0.1273, 0.8103, 0.3715], ["O", 0.0336, 0.0922, 0.4517], ["O", 0.2343, 0.6972, 0.6093], ["Nb", 0.7289, 0.3774, 0.3506], ["O", 0.4565, 0.4714, 0.4884], ["O", 0.72, 0.6123, 0.4583], ["O", 0.8213, 0.107, 0.3684], ["O", 0.805, 0.5858, 0.7717], ["O", 0.4218, 0.9654, 0.3057], ["O", 0.5121, 0.235, 0.5278], ["O", 0.527, 0.5586, 0.7886], ["O", 0.2655, 0.2132, 0.5011], ["Ta", 0.0905, 0.0481, 0.5272], ["O", 0.9668, 0.3281, 0.2093], ["O", 0.7737, 0.3296, 0.6405], ["Nb", 0.2808, 0.6459, 0.5336], ["O", 0.0238, 0.1677, 0.2817], ["O", 0.0286, 0.1152, 0.7743], ["O", 0.0916, 0.502, 0.5248], ["O", 0.991, 0.9156, 0.8629], ["O", 0.6139, 0.1706, 0.3594], ["Nb", 0.144, 0.8861, 0.8449], ["O", 0.4361, 0.2919, 0.4209], ["Nb", 0.235, 0.9167, 0.3088], ["O", 0.7934, 0.3904, 0.4216], ["O", 0.0528, 0.1654, 0.5705], ["O", 0.9606, 0.3029, 0.4552], ["Nb", 0.9381, 0.4648, 0.4747], ["O", 0.1225, 0.82, 0.6664], ["O", 0.2549, 0.1096, 0.8224], ["Nb", 0.8807, 0.1199, 0.4362], ["O", 0.7312, 0.084, 0.2712], ["O", 0.806, 0.39, 0.5302], ["O", 0.8006, 0.0354, 0.853], ["O", 0.4914, 0.6069, 0.3916], ["Nb", 0.6467, 0.9117, 0.5514], ["O", 0.9279, 0.6811, 0.5828], ["O", 0.6622, 0.1008, 0.5703], ["O", 0.2545, 0.0745, 0.3584], ["O", 0.9722, 0.2667, 0.6586], ["O", 0.9081, 0.3763, 0.7502], ["Ta", 0.4917, 0.2487, 0.699], ["Nb", 0.6692, 0.6269, 0.7368], ["Ta", 0.9334, 0.5378, 0.7944], ["O", 0.3612, 0.5898, 0.2444], ["Ta", 0.1874, 0.1065, 0.7477], ["O", 0.6399, 0.4959, 0.5629], ["Nb", 0.1192, 0.7884, 0.5971], ["O", 0.1702, 0.9766, 0.5747], ["O", 0.2047, 0.7812, 0.5223], ["O", 0.5626, 0.822, 0.282], ["O", 0.0924, 0.648, 0.7496], ["O", 0.8527, 0.414, 0.8511], ["O", 0.787, 0.7678, 0.6834], ["O", 0.0872, 0.5899, 0.4199], ["O", 0.2962, 0.8792, 0.8017], ["O", 0.9566, 0.6565, 0.481], ["O", 0.0951, 0.905, 0.7662], ["O", 0.1856, 0.0191, 0.2646], ["O", 0.2667, 0.9406, 0.9022], ["O", 0.5449, 0.8387, 0.6227], ["O", 0.2957, 0.6709, 0.3489], ["O", 0.6019, 0.4528, 0.7008], ["O", 0.7458, 0.8136, 0.7776], ["O", 0.5782, 0.8872, 0.3865], ["O", 0.7498, 0.0101, 0.4869], ["O", 0.1705, 0.9741, 0.4602], ["O", 0.3744, 0.5874, 0.5805], ["O", 0.327, 0.6108, 0.4667], ["Nb", 0.883, 0.966, 0.8168], ["Nb", 0.3697, 0.6501, 0.653], ["O", 0.3185, 0.3276, 0.5999], ["Nb", 0.2458, 0.1685, 0.4214], ["O", 0.6245, 0.2102, 0.7264], ["O", 0.5322, 0.6784, 0.693], ["O", 0.1465, 0.7309, 0.2808], ["Nb", 0.4058, 0.7287, 0.4059], ["O", 0.5031, 0.2362, 0.6263], ["O", 0.1294, 0.1306, 0.6764], ["O", 0.3521, 0.7775, 0.7015], ["Nb", 0.1934, 0.1848, 0.3027], ["Ta", 0.6614, 0.265, 0.5768], ["O", 0.8012, 0.9619, 0.6095], ["O", 0.927, 0.8735, 0.5171], ["O", 0.0417, 0.6894, 0.8448], ["Nb", 0.7909, 0.6721, 0.5287], ["Ta", 0.1478, 0.7941, 0.4488], ["Nb", 0.7054, 0.8809, 0.6692], ["Nb", 0.2353, 0.8344, 0.7332], ["Nb", 0.6151, 0.0167, 0.3293], ["O", 0.1871, 0.2595, 0.3753], ["Ta", 0.8128, 0.2469, 0.6983], ["Nb", 0.0829, 0.6019, 0.3399], ["O", 0.357, 0.2803, 0.74], ["O", 0.3297, 0.3321, 0.274], ["O", 0.7829, 0.3405, 0.2865], ["Nb", 0.9155, 0.2662, 0.2711], ["O", 0.4713, 0.8327, 0.5251], ["O", 0.3272, 0.0499, 0.7126], ["O", 0.6752, 0.7516, 0.5409], ["O", 0.2429, 0.4611, 0.6678], ["O", 0.0465, 0.4272, 0.3166], ["H", 0.6124, 0.8527, 0.2492], ["H", 0.352, 0.5001, 0.2553], ["H", 0.4744, 0.7302, 0.274], ["H", 0.2668, 0.5732, 0.2409], ["H", 0.4909, 0.613, 0.805], ["H", 0.3621, 0.9587, 0.9041], ["H", 0.3348, 0.1871, 0.8388], ["H", 0.8631, 0.379, 0.8843]]}, "definitions": "The barrier for holes is the channel's valence edge less the insulator's, and that for electrons is the insulator's conduction edge less the channel's. By our own rule, the glass's valence edge passes over one filled level for every 20 anions, which in oxides usually puts it 0.2 to 0.7 eV under the highest, and with nitrogen can put it further. Its conduction edge passes over up to as many empty levels that are spread over fewer than ten atoms.", "run_times": ["r²SCAN and HSE06 on the channel in our DFT code, 2 runs (3 to 12 atoms): 22 to 28 s each on 16 vCPUs (AMD EPYC, Intel Xeon).", "melt, quench and vibrations of the glass with PET-MAD, 6 runs (105 atoms): 2,056 to 2,418 s each on 4 vCPUs (AMD EPYC).", "r²SCAN relaxation of the glass in our DFT code, 6 runs (105 atoms): 276 to 615 s each on 16 vCPUs (AMD EPYC, Intel Xeon).", "levels of the glass in our DFT code, once with HSE06 and twice with dielectric-dependent PBE0, 6 runs (105 atoms): 325 to 649 s each on 16 vCPUs (AMD EPYC, Intel Xeon).", "melt and quench of the film with PET-MAD, 16 runs (117 atoms): 843 to 2,628 s each on 4 vCPUs (AMD EPYC, Intel Xeon).", "relaxation of the sheet on the film with PET-MAD and D3, 16 runs (153 atoms): 377 to 620 s each on 4 vCPUs (AMD EPYC).", "r²SCAN+rVV10 relaxation of the stack in our DFT code, 16 runs (153 atoms): 57 to 118 s each on 16 vCPUs (AMD EPYC)."]}